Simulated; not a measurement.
{"formula": "HfO2", "space_group": "P2_1/c", "property": "relaxed structure and ground state", "method": {"name": "LAK", "program": "VASP 6.6.1", "in_general": "The crystal is relaxed with density functional theory in VASP, a plane-wave PAW code, using LAK, a meta-GGA functional, with spin. DFT starts from a learned potential's guess (PET-MAD or PET-OMat) where that lies near the starting structure, and from the starting structure too where the guess goes far. A few collinear magnetic orders are tried wherever a moment survives, and the relaxation keeps the starting symmetry unless such an order lowers it. All this is at 0 K, for perfectly ordered crystals, without zero-point energy, spin–orbit coupling, a Hubbard U or long-range dispersion forces. VASP gives the energies, forces and stresses, and our own optimiser moves the atoms and the cell, with the stress corrected for the finite cutoff."}, "structure": {"cell": {"a": 5.157, "b": 5.193, "c": 5.347, "beta": 99.45}, "sites": [["Hf", "4e", 0.2249, 0.0406, 0.2919], ["O", "4e", 0.0507, 0.7432, 0.5231], ["O", "4e", 0.4324, 0.1725, 0.6502]], "relaxed_in": "LAK", "starting_structure": "a measured one from the Crystallography Open Database", "before_relaxation": {"space_group": "P2_1/c", "cell": {"a": 5.118, "b": 5.186, "c": 5.284, "beta": 99.35}, "sites": [["Hf", "4e", 0.2245, 0.0397, 0.292], ["O", "4e", 0.0513, 0.7419, 0.5199], ["O", "4e", 0.4258, 0.1684, 0.6533]]}}, "values": {"volume_Å3_per_atom": 11.77, "density_g_per_cm3": 9.9, "formation_energy_eV_per_atom": -3.835, "band_gap_eV": 4.71, "least_direct_gap_eV": 4.77, "magnetic_order": "none"}, "measured": ["Measured at an unlisted temperature: a = 5.118 Å, b = 5.186 Å, c = 5.284 Å and β = 99.35° (Journal of Solid State Chemistry 179, 512, 2006; COD 1528988). The relaxed volume is 2.1% larger. In the measured cell, the relaxed fractional coordinates put every atom within 0.05 Å of its measured place."], "notes_on_the_results": {"notes": ["Relaxed HfO₂: space group P2_1/c, 12 atoms in the primitive cell, 11.77 Å³ per atom, 9.90 g/cm³", "Neighbours: Hf has 7 O at 2.05 to 2.28 Å. O1 has 4 Hf at 2.15 to 2.28 Å. O2 has 3 Hf (1 at 2.05, 1 at 2.07 and 1 at 2.15 Å). The shortest Hf–Hf distance is 3.33 Å.", "Formation energy: −3.835 eV per atom, from hcp Hf (space group P6_3/mmc) and O₂ molecules.", "Magnetism: no moments survive from a start with parallel spins.", "Band gap (LAK): 4.71 eV, indirect, from Γ to the zone-boundary point k = (0.5, 0, 0). The least direct gap is 4.77 eV, at a point near k = (0.44, 0, 0.11). Here k is in the reciprocal axes of the conventional cell."]}, "run_times": {"this_calculation": ["VASP, LAK single point, 2 runs (12 atoms): 2.1 min (36 k-points, spin-polarised, light settings) and 2.7 min (144 k-points) on 4 vCPUs (Intel Xeon).", "The learned potential PET-OMat, finite-difference Hessian to precondition DFT's relaxation (12 atoms): 10 s on 4 vCPUs (AMD EPYC).", "VASP, LAK relaxation (12 atoms, 36 k-points, 4 steps): 4.4 min on 4 vCPUs (Intel Xeon).", "VASP, LAK single point with band energies (12 atoms, 72 k-points, bands at 196 k-points): 5.3 min on 16 vCPUs (AMD EPYC).", "Together these used 2.0 vCPU-hours."]}}